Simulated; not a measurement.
{"formula": "Ti4VMn5", "space_group": "P4/mmm", "property": "plasma frequency and Fermi velocity", "method": {"name": "r²SCAN", "program": "The DFT code and BoltzTraP2 26.3.1", "known_error": "In our tests on 28 metals, its plasma frequencies missed the measured ones by 13% in the median and were mostly too high, most of all in the magnets Fe and FeSn, at 1.7 and 2.6 times the measured."}, "notes": ["BoltzTraP2 interpolated the bands from 387 irreducible k-points. The sums over the Fermi surface are at 300 K, without spin–orbit coupling. The plasma frequency is Drude's, unscreened. All electrons are taken to have one mean free path λ, which isn't calculated. Correlations that make electrons heavier are left out.", "These are the figures of the magnetic order that is given, and can change much with that order.", "The remaining notes are on the crystal's structure and ground state.", "r²SCAN can give a metal moments that are too large, or that the real one lacks, and can choose the wrong order."], "structure": {"cell": {"a": 3.008, "c": 15.14}, "sites": [["Ti", "2g", 0, 0, 0.2019], ["Ti", "2g", 0, 0, 0.3951], ["V", "1a", 0, 0, 0], ["Mn", "1d", 0.5, 0.5, 0.5], ["Mn", "2h", 0.5, 0.5, 0.0945], ["Mn", "2h", 0.5, 0.5, 0.2987]], "relaxed_in": "r²SCAN", "starting_structure": "a calculated one from the Alexandria database"}, "values": {"plasma_frequency_eV": 4.25, "rms_fermi_velocity_1e5_m_per_s": 3.57, "resistivity_times_mean_free_path_1e-16_ohm_m2": 10.5, "lowest_plasma_frequency_eV": 3.24, "highest_plasma_frequency_eV": 4.67, "resistivity_times_mean_free_path_along_best_axis_1e-16_ohm_m2": 8.32, "resistivity_times_mean_free_path_along_worst_axis_1e-16_ohm_m2": 22.4, "spin_polarisation_of_current_percent": -40}, "ground_state": {"method": "r²SCAN", "program": "dft", "energy_above_hull_meV_per_atom": 1, "magnetic_order": "ferrimagnetic"}, "notes_on_the_results": {"notes": ["The plasma frequency is 4.67 eV in the ab plane and 3.24 along c, with a root mean square of 4.25.", "The resistivity times λ is 8.32 × 10⁻¹⁶ Ω m² in the ab plane and 22.4 along c, with a harmonic mean of 10.5.", "The mean plasma frequency is 2.33 eV for the majority spin and 3.56 eV for the minority spin, which add in squares. In these sums the two spins have 0.13 and 0.61 states per eV and atom, with root-mean-square velocities of 4.62 and 3.30 × 10⁵ m/s. With one relaxation time, the current's spin polarisation is 40%, in favour of the minority spin."]}, "run_times": {"this_property": ["r²SCAN single point with band energies, 5 runs (10 atoms, 676 k-points, spin-polarised): from 13 s (bands at 70 k-points) to 31 s (bands at 320 k-points) on 16 vCPUs (AMD EPYC), summing to 1.8 min.", "BoltzTraP2, band interpolation and Boltzmann transport, 3 runs (10 atoms, 25 bands): from 15 s (70 irreducible k-points) to 16 s (387 irreducible k-points) on 4 vCPUs (AMD EPYC), summing to 46 s.", "Together these used 31 vCPU-minutes."]}}